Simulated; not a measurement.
{"subject": "Segregation of Ti in place of Co to the Σ11 (113)[1-10] symmetric tilt boundary of CoSi2 (fluorite)", "series": ["Guests in place of Co at the Σ11 (113)[1-10] symmetric tilt boundary of CoSi2 (fluorite), in which the guest changes", "Ti in place of Co at the grain boundaries of CoSi2 (fluorite), in which the boundary changes"], "method": "Plane-wave PAW r²SCAN, at a cutoff of 510 eV, with no spin–orbit coupling, zero-point energy or entropy. The periodic cell has 180 sites and one guest for every 0.94 nm² of the boundary, 8.4 Å from its images. Its size is fixed, and its second boundary, whose atoms are held, is 12.1 Å away. The learned potential PET-MAD proposed forms at the boundary from 65 starts. r²SCAN relaxed 10 of those forms, mostly the likeliest to be lowest. The perfect crystal, in a cell of 96 sites, was searched likewise. Throughout, the perfect crystal included, the guest replaces one Co atom. It may prefer another sort of site, which isn't compared here. A guest beside a vacancy wasn't tried, and a large one may lie lower there. Relaxations ran to 0.015 eV/Å, looser than the program's default, on 4 k-points with a Gaussian smearing of 0.25 eV. Each energy is a single point on 25 k-points, at a smearing of 0.15 eV, with a search for lower electronic states, extrapolated to no smearing. In those the program solves a few k-points and interpolates to the rest, which isn't its default, and the search's trials take a coarser mesh. The other cells' meshes are about as dense. The other methods are such single points on r²SCAN's lowest structures, scaled to their own volume of CoSi2: PBEsol (390 eV, lengths × 0.9993) and RPBE (390 eV, lengths × 1.0144). Neighbours are an element's atoms up to 1.25 times as far as its nearest. A segregation energy is a form's energy less that of the guest's lowest form in the perfect crystal, so a negative one means that the boundary binds it. The perfect crystal's lowest form was also relaxed in r²SCAN in a cell of 324 sites. That changes its lowest energy by -0.12 eV in r²SCAN, and the segregation energies count from there. PBEsol and RPBE take r²SCAN's change. Whether the guest would dissolve or precipitate isn't tested.", "known_errors": "In our tests on 6 cases in conducting compounds, twice the area moved the lowest segregation energy by 0.03 eV on average (3% of the mean size, and at most 0.05 eV), and the change in the work of separation by 0.02 eV on average (2% of the mean size, and at most 0.03 eV). Harder searches on other potentials found a form over 0.05 eV lower, in the bulk or at the boundary, in 1 of 20 random cases, and on the faces in 1 of 20. The wider cells were of NiAl, RuAl and TiN, the searches were in those, ZrN and TaN, and neither had a silicide or an antisite. ", "lab_check": "Too few measurements could be compared to pass or fail our segregation energies in conducting compounds. Against the only one, a loosely measured free energy in NiAl, r²SCAN bound the guest too strongly, by 438% of the measured size.", "clean_boundary": {"method": "r²SCAN", "crystal": "fluorite", "sigma": 11, "disorientation_deg": 50.48, "energy_J_m2": 1.024, "excess_volume_A": 0.06, "work_of_separation_J_m2": 3.26, "roomiest_hole_radius_A": 2.29, "roomiest_hole_radius_in_the_bulk_A": 2.3, "repeat_in_coincidence_cells": 2, "found_by": "A search of 2,272 trials on interatomic potentials, ranked by the learned PET-MAD, varied the grains' slide, the boundary's number of atoms and its repeat, at the crystal's composition. r²SCAN relaxed the lowest candidates, and this is the lowest of those that ended soundly, or the simplest that ties with it."}, "in_the_perfect_crystal": [{"form": "off its site, with one Co site left empty 2.7 Å away", "r²SCAN": {"site_without_the_guest": {"neighbours": "8 Si at a mean 2.30 Å", "Voronoi_volume_A3": 10.6}, "guest_off_that_site_A": 2.69, "guest_to_neighbours_A": {"Si": [2.46, 2.46, 2.46, 2.46, 2.47, 2.47, 2.47, 2.47], "Co": [2.58, 2.6, 2.61, 2.61, 2.61]}, "guest_Voronoi_volume_A3": 11.0, "largest_move_of_the_host_A": 0.18, "guest_Bader_charge_e": 1.24, "guest_Hirshfeld_moment_muB": 0.0}, "PBEsol": {"guest_Hirshfeld_moment_muB": 0.0}, "RPBE": {"guest_Hirshfeld_moment_muB": 0.0}}], "at_the_boundary": [{"form": "off its site, 0.9 Å from the plane, with one Co site left empty 2.2 Å away", "such_places_per_nm2": 2.13, "r²SCAN": {"site_without_the_guest": {"neighbours": "7 Si at a mean 2.35 Å and 5 Co at a mean 2.65 Å", "Voronoi_volume_A3": 10.9}, "guest_off_that_site_A": 2.18, "guest_to_neighbours_A": {"Si": [2.47, 2.48, 2.49, 2.49, 2.55, 2.55, 2.7, 2.87], "Co": [2.72, 2.74, 2.82, 2.85, 2.87]}, "guest_Voronoi_volume_A3": 13.4, "largest_move_of_the_host_A": 0.49, "guest_Bader_charge_e": 1.26, "guest_Hirshfeld_moment_muB": 0.0, "segregation_energy_eV": -1.21}, "PBEsol": {"guest_Hirshfeld_moment_muB": 0.0}, "RPBE": {"guest_Hirshfeld_moment_muB": 0.0}}, {"form": "in place of Co, on the plane", "such_places_per_nm2": 2.13, "r²SCAN": {"site_without_the_guest": {"neighbours": "9 Si at a mean 2.47 Å and 1 Co at a mean 2.73 Å", "Voronoi_volume_A3": 12.2}, "guest_to_neighbours_A": {"Si": [2.54, 2.57, 2.58, 2.58, 2.63, 2.63, 2.63, 2.7, 2.72], "Co": [2.63]}, "guest_Voronoi_volume_A3": 14.7, "largest_move_of_the_host_A": 0.27, "guest_Bader_charge_e": 1.25, "guest_Hirshfeld_moment_muB": 0.0, "segregation_energy_eV": -0.84}}, {"form": "in place of Co, on the plane (the roomiest site)", "such_places_per_nm2": 2.13, "r²SCAN": {"site_without_the_guest": {"neighbours": "9 Si at a mean 2.48 Å and 1 Co at a mean 2.73 Å", "Voronoi_volume_A3": 12.2}, "guest_to_neighbours_A": {"Si": [2.52, 2.58, 2.58, 2.59, 2.6, 2.61, 2.66, 2.71, 2.72], "Co": [2.63]}, "guest_Voronoi_volume_A3": 14.6, "largest_move_of_the_host_A": 0.27, "guest_Bader_charge_e": 1.25, "guest_Hirshfeld_moment_muB": 0.0, "segregation_energy_eV": -0.74}}, {"form": "off its site, 0.9 Å from the plane, with one Co site (the tightest) left empty 2.8 Å away", "such_places_per_nm2": 2.13, "r²SCAN": {"site_without_the_guest": {"neighbours": "8 Si at a mean 2.30 Å and 1 Co at a mean 2.62 Å", "Voronoi_volume_A3": 10.3}, "guest_off_that_site_A": 2.75, "guest_to_neighbours_A": {"Si": [2.49, 2.49, 2.51, 2.52, 2.55, 2.56, 2.67, 2.99], "Co": [2.77, 2.79, 2.83, 2.87]}, "guest_Voronoi_volume_A3": 13.8, "largest_move_of_the_host_A": 0.33, "guest_Bader_charge_e": 1.21, "guest_Hirshfeld_moment_muB": 0.0, "segregation_energy_eV": 0.44}}, {"form": "off its site, 0.9 Å from the plane, with one Co site left empty 2.7 Å away", "such_places_per_nm2": 2.13, "r²SCAN": {"site_without_the_guest": {"neighbours": "8 Si at a mean 2.29 Å", "Voronoi_volume_A3": 10.4}, "guest_off_that_site_A": 2.74, "guest_to_neighbours_A": {"Si": [2.45, 2.47, 2.47, 2.49, 2.51, 2.55, 2.67, 2.8], "Co": [2.78, 2.81, 2.9, 2.94]}, "guest_Voronoi_volume_A3": 13.7, "largest_move_of_the_host_A": 0.26, "guest_Bader_charge_e": 1.2, "guest_Hirshfeld_moment_muB": 0.0, "segregation_energy_eV": 0.44}}, {"form": "off its site, 0.9 Å from the plane, with one Co site left empty 2.7 Å away", "such_places_per_nm2": 2.13, "r²SCAN": {"site_without_the_guest": {"neighbours": "8 Si at a mean 2.30 Å", "Voronoi_volume_A3": 10.5}, "guest_off_that_site_A": 2.73, "guest_to_neighbours_A": {"Si": [2.45, 2.47, 2.48, 2.48, 2.5, 2.59, 2.68, 2.79], "Co": [2.77, 2.81, 2.85, 2.94]}, "guest_Voronoi_volume_A3": 13.7, "largest_move_of_the_host_A": 0.32, "guest_Bader_charge_e": 1.21, "guest_Hirshfeld_moment_muB": 0.0, "segregation_energy_eV": 0.53}}], "lowest_form": {"segregation_energy_eV": {"r²SCAN": -1.21, "PBEsol": -1.2, "RPBE": -1.1}, "agreement": "The methods agree on the sign. In r²SCAN, PBEsol and RPBE the boundary binds the guest. They span 0.11 eV, or 9% of the largest."}, "cohesion": {"method": "The cell is parted at the weakest cut that was found for the clean boundary (others may be as weak) by 13 Å of vacuum, with a dipole correction, and relaxed. The change in the work of separation is the guest's energy on the faces less that in its lowest form at the boundary (Rice and Wang's measure), so a positive one strengthens it and a negative one embrittles it. This is ideal brittle parting, with no plasticity, and it matters only as far as the guest gathers there. r²SCAN relaxed 5 of the potential's forms on the faces.", "lab_check": "Too few measurements could be compared to pass or fail our changes to cohesion in conducting compounds. r²SCAN had the right sign for 0 of 2 guests that mechanical tests find to strengthen NiAl's boundaries, or for 2 of 2 with the guest left where the cut finds it. No other compound was checked.", "doubts": ["Some of these results are doubtful; see the notes after them."], "with_the_guest_in_its_lowest_form_on_or_just_under_either_face": {"form": "0.7 Å beneath the outermost plane of a face that ends in Co and Si, though open to the vacuum, with one Co site left empty 2.6 Å away", "r²SCAN": {"site_without_the_guest": {"neighbours": "5 Si at a mean 2.28 Å"}, "guest_off_that_site_A": 2.64, "guest_to_neighbours_A": {"Si": [2.42, 2.45, 2.45, 2.51, 2.54, 2.67], "Co": [2.73, 2.76, 2.81]}, "largest_move_of_the_host_A": 0.55, "guest_Bader_charge_e": 1.29, "guest_Hirshfeld_moment_muB": 0.0, "change_in_work_function_eV": -0.2, "segregation_energy_eV": -2.04}, "PBEsol": {"guest_Hirshfeld_moment_muB": 0.0}, "RPBE": {"guest_Hirshfeld_moment_muB": 0.0}, "change_in_work_of_separation_eV_per_guest": {"r²SCAN": -0.83, "PBEsol": -0.75, "RPBE": -0.72}, "at_this_coverage": {"r²SCAN": {"J_m2": -0.14, "percent_of_the_clean_work": -4.4}}, "agreement": "The methods agree on the sign. In r²SCAN, PBEsol and RPBE it lowers the work of separation of the boundary. They span 0.11 eV, or 13% of the largest."}, "with_the_guest_left_where_that_cut_finds_it": {"form": "0.8 Å beneath the outermost plane of a face that ends in Co and Si, though open to the vacuum, with one Co site left empty on the other face", "r²SCAN": {"site_without_the_guest": {"neighbours": "6 Si at a mean 2.34 Å and 4 Co at a mean 2.59 Å"}, "guest_to_neighbours_A": {"Si": [2.5, 2.52, 2.54, 2.57, 2.57, 2.61], "Co": [2.64, 2.66, 2.66, 2.79]}, "largest_move_of_the_host_A": 0.48, "guest_Bader_charge_e": 1.34, "guest_Hirshfeld_moment_muB": 0.19, "change_in_work_function_eV": -0.14, "segregation_energy_eV": -1.94}, "PBEsol": {"guest_Hirshfeld_moment_muB": 0.0}, "RPBE": {"guest_Hirshfeld_moment_muB": 0.0}, "change_in_work_of_separation_eV_per_guest": {"r²SCAN": -0.72, "PBEsol": -0.57, "RPBE": -0.62}, "at_this_coverage": {"r²SCAN": {"J_m2": -0.12, "percent_of_the_clean_work": -3.8}}, "agreement": "The methods agree on the sign. In r²SCAN, PBEsol and RPBE it lowers the work of this parting, which isn't the easiest. They span 0.15 eV, or 21% of the largest."}, "notes_on_the_results": {"doubts": ["In r²SCAN, on the faces, the cell without the guest is magnetic, which may be an artefact.", "So its faces are metastable, and the value of a guest that disturbs them is unsure by up to about 0.6 eV."]}}, "structure": {"about": "The lowest form at the boundary, relaxed in r²SCAN, in Å, from the guest outwards. The boundary is normal to z.", "cell": [[9.397, 6.233, 0.0], [-5.638, 6.233, 0.0], [0.0, 0.0, 24.167]], "atoms": "Ti 0.00 0.00 0.00; Si -2.21 -0.51 -0.97; Si 0.00 2.40 0.61; Si 2.22 -0.55 -0.97; Si -0.01 -2.47 0.29; Si 1.97 0.66 1.48; Si -1.95 0.67 1.51; Si 0.01 -1.08 2.47; Co -1.87 -1.59 1.18; Co 1.87 -1.63 1.17; Co 1.97 1.80 -0.92; Co 0.01 1.22 2.58; Co -1.92 1.90 -0.96; Si 0.00 -2.10 -1.97; Si 0.03 2.31 -2.37; Si 1.89 0.74 -3.25; Si -1.89 0.78 -3.25; Co -1.89 -1.52 -3.00; Co 1.89 -1.57 -2.99; Si 0.01 -0.94 -4.22; Si 1.91 3.91 0.27; Si 3.75 -2.24 0.23; Si -3.74 -2.25 0.24; Si -3.76 2.25 0.54; Si -1.90 -3.95 0.63; Si 3.81 2.25 0.56; Co -0.09 -4.43 -0.93; Si 3.77 -1.05 2.43; Si -3.77 -1.05 2.43; Si -1.88 -2.75 3.18; Si 1.90 -2.75 3.18; Co 0.01 1.35 -4.42; Si -1.87 1.79 3.87; Si 1.89 1.78 3.89; Si 0.01 0.12 4.69; Si 0.01 3.48 3.19; Co -3.77 1.24 2.61; Co 0.01 4.62 1.17; Co 3.78 1.23 2.62; Si 1.89 3.95 -2.00; Si -3.78 -2.18 -2.05; Si 3.79 -2.20 -2.06; Si -1.85 -3.75 -2.45; Co 0.01 -2.20 4.40; Si 3.77 2.32 -2.37; Si -3.79 2.36 -2.36; Co 0.04 4.71 -2.94; Si -3.78 -0.92 -4.23; Si 3.78 -0.94 -4.22; Si -5.64 0.64 1.44; Si -5.77 -0.58 -0.83; Si 5.78 -0.55 -0.84; Si 5.65 0.67 1.44; Si 0.00 -4.45 3.90; Co -1.87 -5.00 2.62; Co 3.75 1.35 -4.44; Co -3.74 1.36 -4.44; Si -1.87 -2.64 -5.02; Co -5.62 -1.65 1.18; Si 1.88 -2.64 -5.02; Si -3.76 0.12 4.70; Si 3.77 0.11 4.70; Si 1.90 5.18 2.43; Si 3.77 3.48 3.20; Co 5.73 1.88 -0.92; Si -1.87 -1.62 5.58; Si 1.89 -1.63 5.58; Si 0.01 3.60 -4.99; Co -3.75 -2.19 4.40; Co 3.77 -2.19 4.39; Co -1.87 0.69 5.86; Co 1.88 0.67 5.90; Co 1.88 4.04 4.40; Si -1.86 1.91 -5.68; Si 1.88 1.91 -5.69; Si -5.55 0.78 -3.26; Si 0.01 0.23 -6.50; Si 5.57 0.77 -3.28; Co 0.00 -2.07 -6.21; Co -5.67 -1.52 -2.94; Co -1.88 -6.03 -2.18; Co -1.87 -4.89 -4.44; Si 1.89 5.26 -4.27; Si 5.65 1.79 3.88; Si 0.00 -4.32 -5.70; Si 0.00 -3.30 6.39; Si 0.00 1.24 7.10; Si 3.76 3.59 -4.99; Si 0.01 4.62 5.58; Si -1.87 2.94 6.39; Si 1.88 2.93 6.39; Si -3.75 0.24 -6.51; Si 3.76 0.24 -6.51; Co -3.76 -2.07 -6.19; Co 3.77 -2.06 -6.20; Co 1.89 4.15 -6.22; Si -1.88 -1.49 -7.39; Si 1.89 -1.50 -7.40; Si -1.87 -6.13 4.70; Co -1.87 0.81 -7.68; Co 1.89 0.81 -7.69; Si -1.88 -0.42 7.81; Si -5.63 -1.63 5.59; Si -3.74 -3.30 6.39; Si 1.89 -0.46 7.88; Si -3.74 1.24 7.10; Si 3.77 1.24 7.10; Co 5.65 0.69 5.88; Co -5.63 0.67 5.91; Si 5.65 1.91 -5.69; Co -1.87 -2.74 7.65; Co 1.89 -2.75 7.65; Co 0.01 3.49 7.65; Si 0.01 4.74 -7.40; Si 0.01 -3.17 -8.21; Si -1.88 -4.99 7.10; Si -1.88 3.07 -8.21; Si 1.89 3.06 -8.23; Si 0.01 1.37 -8.89; Si -1.87 -6.00 -6.52; Si 0.08 -2.19 8.82; Co -0.02 0.09 9.14; Co 3.77 3.48 7.65; Si -5.63 -1.50 -7.41; Si -3.76 -3.17 -8.21; Co -5.63 0.80 -7.70; Co 5.64 0.81 -7.69; Si 5.64 -0.43 7.82; Si -5.63 -0.47 7.88; Si -3.75 1.38 -8.89; Si 3.77 1.38 -8.89; Si 3.69 -2.17 8.84; Si -1.88 -0.33 -9.66; Si 1.89 -0.33 -9.67; Si -3.83 -2.17 8.84; Co -3.73 0.15 9.15; Si 1.96 4.04 8.82; Co 3.79 0.15 9.15; Si 0.03 2.37 9.63; Co -1.87 -2.61 -9.46; Co 1.89 -2.61 -9.49; Co 0.00 3.63 -9.47; Co -1.88 -1.59 9.91; Si 1.88 0.71 10.09; Si -1.87 0.88 10.09; Si -1.87 -4.86 -8.90; Si -1.85 -3.86 9.63; Si 1.87 -3.72 9.75; Si 3.75 2.51 9.75; Co 3.77 3.62 -9.50; Si 0.01 -2.05 -10.65; Co 0.00 0.23 -10.89; Co 0.00 4.65 9.91; Co -1.90 -6.14 9.14; Si 5.63 -0.33 -9.66; Si -5.62 -0.33 -9.67; Si -0.12 -0.82 11.26; Si -3.75 -2.02 -10.66; Si 3.76 -2.02 -10.66; Co -3.75 0.29 -10.91; Co 3.77 0.29 -10.91; Si -5.64 0.71 10.09; Si 5.64 0.88 10.09; Co -0.07 -3.22 11.15; Si 1.89 4.18 -10.66; Co 1.81 3.02 11.15; Si 0.02 2.57 -11.46; Co -1.81 3.07 11.20; Si -3.62 -0.79 11.26; Si 3.89 -0.79 11.26; Si -1.86 0.97 -11.81; Si 1.87 0.90 -11.84; Si -1.86 -3.66 -11.46; Co -3.69 -3.16 11.20; Si 1.88 -3.61 -11.56; Si 3.75 2.63 -11.56; Co -1.88 -6.00 -10.89; Si 1.76 5.41 11.26; Si 5.66 0.97 -11.81; Si -5.65 0.90 -11.84"}, "run_times": ["relaxations with the learned potential PET-MAD, which propose the guest's sites, 3 runs (96 to 180 atoms): 139 to 643 s each on 16 vCPUs (AMD EPYC).", "r²SCAN relaxation, 16 runs (96 to 180 atoms): 70 to 853 s each on 8 vCPUs (AMD EPYC, Intel Xeon).", "r²SCAN single point, with a search for lower electronic states, in the DFT code, 4 runs (96 atoms): 340 to 1,983 s each on 8 vCPUs (AMD EPYC, Intel Xeon).", "PBEsol stresses of the perfect crystal, for its lattice, in the DFT code (3 atoms): 6 s on 16 vCPUs (AMD EPYC).", "PBEsol single point, with a search for lower electronic states, in the DFT code, 2 runs (96 atoms): 176 to 219 s each on 8 vCPUs (AMD EPYC, Intel Xeon).", "RPBE stresses of the perfect crystal, for its lattice, in the DFT code (3 atoms): 6 s on 16 vCPUs (AMD EPYC).", "RPBE single point, with a search for lower electronic states, in the DFT code, 2 runs (96 atoms): 163 to 390 s each on 8 vCPUs (AMD EPYC, Intel Xeon).", "r²SCAN single point, with a search for lower electronic states, in the DFT code, 4 runs (180 atoms): 58 to 124 s each on one H200.", "r²SCAN single point, with a search for lower electronic states, in the DFT code, 6 runs (180 atoms): 1,059 to 1,860 s each on 16 vCPUs (AMD EPYC, Intel Xeon).", "PBEsol single point, with a search for lower electronic states, in the DFT code, 3 runs (180 atoms): 29 to 39 s each on one H100.", "PBEsol single point, with a search for lower electronic states, in the DFT code, 2 runs (180 atoms): 21 to 32 s each on one H200.", "RPBE single point, with a search for lower electronic states, in the DFT code, 3 runs (180 atoms): 23 to 47 s each on one H200.", "r²SCAN relaxation, 7 runs (180 to 324 atoms): 19 to 57 s each on one H100.", "r²SCAN relaxation, 3 runs (180 atoms): 814 to 3,814 s each on 16 vCPUs (AMD EPYC, Intel Xeon).", "r²SCAN relaxation, 3 runs (180 atoms): 16 to 56 s each on one H200.", "r²SCAN single point, with a search for lower electronic states, in the DFT code, 4 runs (180 to 324 atoms): 81 to 102 s each on one H100.", "RPBE single point, with a search for lower electronic states, in the DFT code, 2 runs (180 atoms): 41 to 46 s each on one H100."]}